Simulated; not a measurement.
{"step": "SiCl2* → SiCl* + Cl*", "face": "Ir(111)", "about": "Part of a network of reactions for the thermal atomic layer deposition of Ir on itself. The slab was cut from the crystal at rev-vdW-DF2's lattice (a = 3.859 Å), and is 11.1 Å thick, with its lowest 67% of atoms held. In rev-vdW-DF2's tests of this slab with Cl, CO and an adatom, a finer k-mesh than the energies' moved an energy of adsorption by up to 0.02 eV (1.0%), a wider cell (where the site was the same) by 0.05 eV (2.3%), and more held layers by 0.06 eV (2.9%), where the percentages are of those energies' mean size.", "method": "Plane-wave PAW DFT in our DFT code. rev-vdW-DF2 made the structures and vibrations, from starts that learned potentials proposed, and r²SCAN+rVV10, optB88-vdW and RPBE are single points on those structures. optB88-vdW is close kin to rev-vdW-DF2, so their agreement shows little, and RPBE has no dispersion, so it binds large fragments too weakly. A star marks what is adsorbed. Each fragment is alone in its cell on a clean face, where a film that grows is crowded and rough. Energies are electronic, with no zero-point energy unless they say so. The slab is Ir96, with its lowest 64 atoms held, in a cell of 1.03 nm² by 27.5 Å, with a dipole correction. Its k-mesh is 2×2 shifted for structures and 3×3 shifted for energies, which are extrapolated from a Gaussian smearing of 0.2 eV. Each energy had a search for lower electronic states. rev-vdW-DF2's also tested for a magnet, and the other methods have spin only where it found one. Wavenumbers are with the slab held still, so by the reduced mass the stretch of a bond to one of its atoms is too low, by up to about half where that atom is much the lighter. Reactants and products are each at their lowest found, and apart, from runs that aren't among those timed here. Free molecules and solids were relaxed in rev-vdW-DF2 too, in cells and meshes of their own, and each method has one cutoff for them and the slab. Atoms count as bonded within 1.22 times the sum of their covalent radii plus 0.1 Å, and hollows of different stacking aren't told apart.", "search": "The learned potential PET-MAD began 18 scans and 40 guesses with the bonds half made, and refined the lowest, which it also tried at 24 other places. Another learned potential climbed from 32 copies of the lowest tops. DFT tried 1 of the lowest paths, and a lower one may exist. Moves between sites and conformers are taken to be faster than the step. One calculator jumped between all these structures, which is the likely cause of any warning on its trajectory's energy.", "known_errors": ["Against 15 barriers of small molecules on Ru, Rh, Ir and NiAl, derived from measurements (three are those of functionals that match molecular beams, one of them RPBE), the mean absolute error was 0.41 eV (46% of the mean size) in rev-vdW-DF2, 0.50 (55%) in r²SCAN+rVV10, 0.35 (39%) in optB88-vdW and 0.16 (18%) in RPBE. On average rev-vdW-DF2 put the 7 from the gas 0.56 eV (77%) too low, the 5 splittings on the surface 0.29 eV (31%) too low and the 3 recombinations 0.28 eV (22%) too high. In rev-vdW-DF2, 29 differences between them of over 0.2 eV (0.87 on average) were 58% off, and 86% had the right sign. So rev-vdW-DF2 missed our pass mark (0.2 eV and 25%, with differences under 50% off and 85% right in sign). RPBE met it. Trends between faces are barely tested. No measured case had a halogen, a precursor or a large ligand, or was on Mo or a silicide.", "A random 162 steps were searched again on PET-MAD alone, about three times as hard and from another seed. In rev-vdW-DF2 its top was over 0.1 eV lower (about 14% of a typical barrier) in 24, and that much higher in 11. Only 10 of the lower ones were converged saddles that lead to the products, and those were at most 0.5 eV lower.", "As a test of the program alone, VASP made r²SCAN+rVV10 single points on the same structures for 1099 steps of smaller fragments without spin. Its barriers differed from our DFT code's by a mean 0.004 eV (0.6% of their mean size), and by at most 0.03."], "outcome": "The top is a saddle that was converged on DFT's forces, with a negative curvature along its mode. DFT relaxations from its two sides gave the structures before and after it. Those could stop at 0.05 eV/Å, so either may be a shelf and no true minimum.", "top_above_the_reactants_eV": {"rev-vdW-DF2": 0.19, "r²SCAN+rVV10": 0.22, "optB88-vdW": 0.2, "RPBE": 0.23, "range": "0.04 eV, 19% of their mean size (0.03 eV without RPBE)"}, "top_above_the_free_molecule_eV": {"rev-vdW-DF2": -3.35, "r²SCAN+rVV10": -3.97, "optB88-vdW": -3.24, "RPBE": -2.41, "range": "1.56 eV, 48% of their mean size (0.73 eV without RPBE)", "signs": "agree"}, "reaction_energy_eV": {"rev-vdW-DF2": -0.27, "r²SCAN+rVV10": -0.38, "optB88-vdW": -0.19, "RPBE": -0.14, "range": "0.24 eV, 98% of their mean size (0.19 eV without RPBE)", "signs": "agree"}, "rates": {"about": "By transition-state theory, at kT/h over the highest in free energy of the top and the two sides, with no tunnelling, diffusion or count of equivalent paths. Where two fragments meet, a constant is per site, and is to be multiplied by both coverages. The adsorbate's atoms vibrate harmonically on a rigid slab, with imaginary modes and those under 50 cm⁻¹ raised to that, which understates the entropy of what is loosely bound.", "°C": [200, 300, 400], "forward": {"rev-vdW-DF2_zero_point_change_to_the_top_eV": -0.02, "rev-vdW-DF2_prefactor_over_the_top_at_300_°C_per_s": "5.4e+12", "log10_rate_constant_per_s": {"rev-vdW-DF2": [10.9, 11.2, 11.5], "r²SCAN+rVV10": [10.6, 11.0, 11.3], "optB88-vdW": [10.8, 11.1, 11.4], "RPBE": [10.5, 10.9, 11.2], "range": [0.4, 0.3, 0.3], "range_without_RPBE": [0.3, 0.2, 0.2]}}, "backward": {"rev-vdW-DF2_zero_point_change_to_the_top_eV": -0.01, "rev-vdW-DF2_prefactor_over_the_top_at_300_°C_per_s": "6.4e+12", "log10_rate_constant_per_s": {"rev-vdW-DF2": [8.0, 8.9, 9.5], "r²SCAN+rVV10": [6.6, 7.7, 8.5], "optB88-vdW": [8.8, 9.5, 10.0], "RPBE": [9.0, 9.7, 10.2], "range": [2.4, 2.0, 1.7], "range_without_RPBE": [2.2, 1.8, 1.5]}}, "from_the_gas": {"about": "Of an ideal gas that is trapped at every collision, and then either leaves or takes this step, on 15 sites a nm².", "collisions_per_site_and_s_at_10_Pa": [8100.0, 7400.0, 6800.0], "log10_chance_per_collision": {"rev-vdW-DF2": [0.0, 0.0, 0.0], "r²SCAN+rVV10": [0.0, 0.0, 0.0], "optB88-vdW": [0.0, 0.0, 0.0], "RPBE": [0.0, 0.0, 0.0], "range": [0.0, 0.0, 0.0], "range_without_RPBE": [0.0, 0.0, 0.0]}}}, "in_rev-vdW-DF2": {"apart": {"SiCl2*": "Cl to 1 Ir; Si to 3 Ir", "Cl*": "Cl to 3 Ir", "SiCl*": "Si to 3 Ir"}, "along_the_path": {"before": {"eV_against_the_top_on_the_structures_mesh": -0.16, "parting_Si2–Cl3_Å": 2.19, "bonded": "Si to 3 Ir; Cl to 1 Ir"}, "top": {"eV_against_the_top_on_the_structures_mesh": 0.0, "parting_Si2–Cl3_Å": 2.63, "bonded": "Si to 3 Ir; Cl to 1 Ir"}, "after": {"eV_against_the_top_on_the_structures_mesh": -0.43, "parting_Si2–Cl3_Å": 4.2, "bonded": "Si to 3 Ir; Cl to 3 Ir"}}, "at_the_top": {"bonds_to_the_slab_Å": {"Si2–Ir(s)": [2.32, 2.32, 2.55], "Cl3–Ir(s)": [2.4]}, "own_bonds_Å": {"Cl1–Si2": 2.04, "Si2–Cl3": 2.63}, "bader_charge_e": 0.65, "bader_charges_e": {"Cl1": -0.7, "Si2": 1.78, "Cl3": -0.43}, "work_function_eV": {"clean": 5.75, "with_it": 5.74}, "d_band_centre_of_the_bonded_atoms_when_clean_eV": -2.13, "largest_move_of_a_slab_atom_Å": 0.1, "wavenumbers_cm-1": "128i 59 70 79 117 231 259 271 610", "structure_Å": "Cl1 0.00 0.00 3.71; Si2 -0.01 -0.67 1.78; Cl3 -0.01 -3.20 2.46; Ir(s) -1.46 -1.16 0.04; Ir(s) 1.44 -1.17 0.04; Ir(s) -0.02 1.23 0.07; Ir(s) -0.01 -3.54 0.08"}}, "notes": ["No barrier was sought between the gas and its adsorbed state."], "run_times": ["a search for a fragment's poses with the learned potential PET-MAD (99 atoms): 424 s on 16 vCPUs (AMD EPYC).", "a search for a step's saddles with the learned potential PET-MAD (99 atoms): 505 s on 16 vCPUs (AMD EPYC).", "rev-vdW-DF2 search for a saddle and its ends in our DFT code, with the learned potential PET-MAD choosing the steps (99 atoms): 594 s on 16 vCPUs (AMD EPYC).", "rev-vdW-DF2 relaxation of a slab in our DFT code (96 atoms): 58 s on 16 vCPUs (AMD EPYC).", "rev-vdW-DF2 single point on a slab in our DFT code, with a search for lower electronic states, 3 runs (96 to 99 atoms): 30 to 986 s each on 16 vCPUs (AMD EPYC, Intel Xeon).", "r²SCAN+rVV10 single point on a slab in our DFT code, with a search for lower electronic states, 2 runs (96 to 99 atoms): 206 to 230 s each on 16 vCPUs (AMD EPYC).", "optB88-vdW single point on a slab in our DFT code, with a search for lower electronic states, 2 runs (96 to 99 atoms): 52 to 82 s each on 16 vCPUs (AMD EPYC).", "RPBE single point on a slab in our DFT code, with a search for lower electronic states, 2 runs (96 to 99 atoms): 39 to 55 s each on 16 vCPUs (AMD EPYC).", "searches for saddles and their ends with a learned potential, and not DFT (99 atoms): 5 s on one shared H100.", "rev-vdW-DF2 force constants of an adsorbate by finite differences in our DFT code (99 atoms): 399 s on 16 vCPUs (AMD EPYC)."]}